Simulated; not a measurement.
{"formula": "Tl2Ba2CaCu2O8", "space_group": "I4/mmm", "property": "magnetic ground state among collinear orders", "method": {"name": "r²SCAN", "program": "dft", "known_error": "On oxides and halides that come out as metals without a U in our tests, it told rightly whether a magnet has a net moment or is an antiferromagnet in 25 of 44, and gave moments to 32 of 38 that have no magnetic order. Its competing phases and elements may have used any of our builds. Put on one zero, their energies agreed within 0.13 meV per atom in nine of ten, but about one magnetic run in fifty ended in another state."}, "notes": ["The moments are spins alone, and a site's is that within a sphere whose radius is about 0.4 of its atom's shortest bond.", "The values with spin–orbit coupling rest on a further run, with no atom moved and the spins started along c. All the others leave it out.", "r²SCAN binds monovalent Cu in oxides too weakly against divalent Cu and the metal, by about 0.1 eV for each Cu atom in our test against measurement. So it makes Cu₂O unstable against CuO and Cu, though the real one is stable.", "Without a U, r²SCAN can turn an insulating oxide or halide with moments into a metal.", "r²SCAN can give a metal moments that are too large, or that the real one lacks, and can choose the wrong order."], "caution": "Some of these results are doubtful; see the notes after them.", "values": {"magnetic_order": "antiferromagnetic", "kind_of_order_is_decided_in_this_method": true, "net_moment_μB_per_formula_unit": 0.0, "site_moments_μB": {"Cu": [0.43, -0.43]}, "with_spin_orbit": {"sizes_of_spin_moments_μB": {"Cu": 0.43}}, "without_it_on_the_same_k_points": {"sizes_of_spin_moments_μB": {"Cu": 0.43}}, "list_of_orders": [{"order": "the ground state's order (spins opposed in all of the Cu–Cu pairs at 3.04 Å and all at 3.90 Å)", "energy_meV_per_magnetic_atom": -29}, {"order": "spins opposed in none of the Cu–Cu pairs at 3.04 Å and all at 3.90 Å", "energy_meV_per_magnetic_atom": -26}, {"order": "parallel spins (0.1 μB on Cu)", "energy_meV_per_magnetic_atom": 0}]}, "structure": {"cell": {"a": 3.905, "c": 30.148}, "sites": [["Tl", "4e", 0, 0, 0.2872], ["Ba", "4e", 0, 0, 0.1151], ["Ca", "2a", 0, 0, 0], ["Cu", "4e", 0, 0, 0.4496], ["O", "4d", 0, 0.5, 0.25], ["O", "4e", 0, 0, 0.3564], ["O", "8g", 0, 0.5, 0.0513]], "relaxed_in": "r²SCAN", "starting_structure": "a calculated one from the Materials Project"}, "ground_state": {"method": "r²SCAN", "program": "dft", "energy_above_hull_meV_per_atom": 29}, "notes_on_the_results": {"notes": ["By their coarse meshes of k-points, the list's energies can be several meV off.", "Another structure of this formula, one from the Materials Project in space group I4/mmm too but with its atoms arranged differently, lies 26 meV per atom below the crystal.", "Spins are opposed in all of the Cu–Cu pairs at 3.04 Å and in all at 3.91 Å. The pairs that O bridges at over 140° are Cu–O–Cu at 3.91 Å (178°), all opposed.", "This is the lowest state found from ten collinear starts. The list's distances and energies, per Cu, are from rougher runs with fewer k-points, on the structure relaxed from parallel spins. With the two compared states relaxed and with the full k-points, this state lies 37 meV per Cu below the state without moments."]}}